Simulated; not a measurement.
{"formula": "WO(PO4)", "space_group": "C2/c", "property": "a calculation that gave no result", "of": {"calculation": "magnetocrystalline anisotropy", "settings": {"functional": "r2SCAN", "self-consistent": false}}, "method": {"name": "magnetocrystalline anisotropy, for the crystal as relaxed in r²SCAN+U (U = 3 eV on W)", "program": "dft"}, "notes": ["The remaining notes are on the crystal's structure and ground state.", "The gap in r²SCAN+U may be too narrow, but a U on Mo or W can also open a gap in a crystal that is really a metal.", "The magnetic orders were compared without spin–orbit coupling, which is strong on W, and can change which is lowest.", "r²SCAN+U can choose the wrong magnetic order, or give one to a crystal that really has none.", "A U can give moments to a compound with one d electron that really has none, as it does the metal SrVO₃, and VO₂, whose ions really pair."], "structure": {"cell": {"a": 7.432, "b": 7.314, "c": 7.338, "beta": 120}, "sites": [["W", "4a", 0, 0, 0], ["P", "4e", 0, 0.3824, 0.25], ["O", "4e", 0, 0.9372, 0.25], ["O", "8f", 0.0069, 0.2605, 0.4236], ["O", "8f", 0.1898, 0.4921, 0.8417]], "relaxed_in": "r²SCAN+U (U = 3 eV on W)", "starting_structure": "a calculated one from the Materials Project"}, "ground_state": {"method": "r²SCAN+U", "program": "dft", "energy_above_hull_meV_per_atom": 15, "magnetic_order": "antiferromagnetic"}, "notes_on_the_results": {"notes": ["The anisotropy is not settled, since r²SCAN loses the gap that the crystal has in its ground state; and since the spins' response to spin–orbit coupling could not be solved in second variation. The finest k-mesh has 125 points, with a smearing of 0.1 eV.", "The remaining notes are on the crystal's structure and ground state.", "The crystal's relaxation began in space group P-1 with 14 atoms in the primitive cell, and ended within 0.03 Å of the higher symmetry of space group C2/c.", "The crystal lies 15 meV per atom above another structure of this formula, one from the Materials Project in space group P2_12_12_1."]}, "run_times": {"this_calculation": ["r²SCAN single point with force-theorem magnetic anisotropy, stopped by an error (28 atoms, 36 k-points, spin-polarised): 48 s on 16 vCPUs (Intel Xeon).", "r²SCAN single point, 2 runs (28 atoms, spin-polarised): 18 s (36 k-points) and 25 s (5×5×5 k-mesh) on 16 vCPUs.", "pymatgen, Ewald sums of magnetic dipoles: 1 s on 4 vCPUs (AMD EPYC).", "Together these used 24 vCPU-minutes."]}}